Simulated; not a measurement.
{"series": "Ir adatoms on Ir(111), under strain", "what_changes": "the biaxial strain", "about": "These values are gathered from the members' own records, and the series may have further members that aren't given here. A pair of members is compared in the methods that have both. The methods disagree on it if two put it in opposite orders, each by more than any stated margin, and it's otherwise too close to tell if one is within that margin. Signs are counted likewise. A percentage is null where the mean size is within the margin. Agreement between methods doesn't show that they're right.", "quantities": [{"quantity": "barrier for hopping, in the easiest direction, in eV", "methods_and_checks": [{"for": ["3% of biaxial compression", "1.5% of biaxial compression", "1.5% of biaxial tension", "3% of biaxial tension"], "about": "Plane-wave PAW in the DFT code. Sites and paths were searched on a learned potential that was corrected to each member's first method, and were converged in every semilocal one, while any hybrid's values are single points. A barrier for hopping is the highest saddle on the lowest route that was found from the adatom's lowest site to a copy of it, less that site's energy. On flat faces, mostly of metals, r²SCAN+rVV10's barriers have a median error of 26% against 87 measurements, which misses our mark of 20%. No strained, capped, alloyed or partly covered metal was among them."}, {"for": ["no strain"], "about": "Plane-wave PAW in the DFT code. Sites and paths were searched on a learned potential that was corrected to each member's first method, and were converged in every semilocal one, while any hybrid's values are single points. A barrier for hopping is the highest saddle on the lowest route that was found from the adatom's lowest site to a copy of it, less that site's energy. On flat faces, mostly of metals, r²SCAN+rVV10's barriers have a median error of 26% against 87 measurements, which misses our mark of 20%."}], "members": [{"member": "3% of biaxial compression", "r²SCAN+rVV10": 0.313, "PBEsol": 0.342, "RPBE": 0.329}, {"member": "1.5% of biaxial compression", "r²SCAN+rVV10": 0.298, "PBEsol": 0.333, "RPBE": 0.319}, {"member": "no strain", "r²SCAN+rVV10": 0.352, "PBEsol": 0.399, "RPBE": 0.367}, {"member": "1.5% of biaxial tension", "note": "Its own record lists a doubt.", "r²SCAN+rVV10": 0.474, "PBEsol": 0.555, "RPBE": 0.503}, {"member": "3% of biaxial tension", "note": "Its own record lists a doubt.", "r²SCAN+rVV10": 0.666, "PBEsol": 0.763, "RPBE": 0.685}], "agreement": {"margin": 0.02, "all methods": {"on_each_member's_sign": {"agree": 5, "disagree": 0}, "on_each_pair's_order": {"agree": 9, "disagree": 0, "too_close_to_tell": 1}}, "PBEsol against r²SCAN+rVV10": {"on_each_member's_sign": {"agree": 5, "disagree": 0}, "on_each_pair's_order": {"agree": 9, "disagree": 0, "too_close_to_tell": 1}, "mean_difference": 0.0578, "mean_absolute_difference_as_percent_of_the_mean_size": 13.7, "mean_absolute_difference_in_changes_between_members_as_percent_of_their_mean_size": 20.3}, "RPBE against r²SCAN+rVV10": {"on_each_member's_sign": {"agree": 5, "disagree": 0}, "on_each_pair's_order": {"agree": 9, "disagree": 0, "too_close_to_tell": 1}, "mean_difference": 0.02, "mean_absolute_difference_as_percent_of_the_mean_size": 4.8, "mean_absolute_difference_in_changes_between_members_as_percent_of_their_mean_size": 3.7}}}, {"quantity": "adsorption energy, in eV", "methods_and_checks": ["Plane-wave PAW in the DFT code. Sites and paths were searched on a learned potential that was corrected to each member's first method, and were converged in every semilocal one, while any hybrid's values are single points. An adsorption energy is from the clean slab and the free atom, and is negative where the atom binds. Against 26 measured adsorption energies of metal atoms, nearly all on metals, r²SCAN+rVV10's median error is 26% (0.53 eV; always guessing the measured median gives 15%), and it binds too strongly in 21. That misses our mark of 10%."], "members": [{"member": "3% of biaxial compression", "r²SCAN+rVV10": -5.181, "PBEsol": -5.884, "RPBE": -4.537}, {"member": "1.5% of biaxial compression", "r²SCAN+rVV10": -5.277, "PBEsol": -5.983, "RPBE": -4.601}, {"member": "no strain", "r²SCAN+rVV10": -5.42, "PBEsol": -6.134, "RPBE": -4.722}, {"member": "1.5% of biaxial tension", "note": "Its own record lists a doubt.", "r²SCAN+rVV10": -5.673, "PBEsol": -6.399, "RPBE": -4.973}, {"member": "3% of biaxial tension", "note": "Its own record lists a doubt.", "r²SCAN+rVV10": -6.068, "PBEsol": -6.78, "RPBE": -5.33}], "agreement": {"margin": 0.02, "all methods": {"on_each_member's_sign": {"agree": 5, "disagree": 0}, "on_each_pair's_order": {"agree": 10, "disagree": 0}}, "PBEsol against r²SCAN+rVV10": {"on_each_member's_sign": {"agree": 5, "disagree": 0}, "on_each_pair's_order": {"agree": 10, "disagree": 0}, "mean_difference": -0.712, "mean_absolute_difference_as_percent_of_the_mean_size": 12.9, "mean_absolute_difference_in_changes_between_members_as_percent_of_their_mean_size": 2.5}, "RPBE against r²SCAN+rVV10": {"on_each_member's_sign": {"agree": 5, "disagree": 0}, "on_each_pair's_order": {"agree": 10, "disagree": 0}, "mean_difference": 0.691, "mean_absolute_difference_as_percent_of_the_mean_size": 12.5, "mean_absolute_difference_in_changes_between_members_as_percent_of_their_mean_size": 9.8}}}]}